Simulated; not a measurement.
{"formula": "YbFe5P3", "space_group": "Pnma", "property": "relaxed structure and formation energy", "method": {"name": "r²SCAN", "program": "dft", "known_error": "On magnetic metals in our tests, it missed measured formation enthalpies by 0.08 eV per atom and volumes by 2% on average. Its competing phases and elements may have used any of our builds. Put on one zero, their energies agreed within 0.13 meV per atom in nine of ten, but about one magnetic run in fifty ended in another state."}, "notes": ["A learned potential took the relaxation's first steps, and DFT finished it. No distortion of lower symmetry was looked for, except any that an order of spins or orbitals brings, so the crystal may be unstable against one.", "The values with spin–orbit coupling rest on a further run, with no atom moved and the spins started along c. All the others leave it out.", "The hull is built from a list of measured and predicted phases of these elements, in the same method. Most of those were relaxed by a learned potential and then loosely by DFT, which in a few left the potential's cell as it was.", "In our tests the cohesive energies of 22 transition metals missed by 0.4 eV per atom on average, and a compound carries its elements' errors in proportion.", "The states at the Fermi level are averaged over about 0.1 eV.", "A label such as Fe1 counts that element's sites, in the structure's order.", "Our list of phases has no other structure of this formula, so none was compared.", "r²SCAN binds trivalent Yb too weakly, by about 0.6 eV for each Yb atom beyond its usual error, and divalent YbCl₂ by 0.4, in our tests against measurement. It also puts Yb's filled 4f levels too high, which narrows the gap of a compound of divalent Yb or closes it. r²SCAN puts the magnetic metals Cr, Fe and Co too low in energy beside many of their compounds, so one that has been made can seem unstable, most of all where that element is among its competing phases. In our tests, the formation energies of CoSb, Co₂P, Zr₂Co, HfCo₂, FeGe, FeSi and Cr₃Si lay about 0.1 to 0.2 eV per atom above measured ones, but those of Pt's alloys with Cr or Fe (CrPt₃, FePt, FePt₃ and Fe₃Pt) lay about as far below.", "r²SCAN can give a metal moments that are too large, or that the real one lacks, and can choose the wrong order."], "values": {"formation_energy_eV_per_atom": -0.599, "energy_above_hull_meV_per_atom": 0, "cohesive_energy_eV_per_atom": 4.54, "band_gap_eV": 0.0, "states_at_fermi_level_per_eV_per_atom": 0.5, "unenhanced_sommerfeld_coefficient_mJ_per_K2_per_mol_of_atoms": 1.19, "density_g_per_cm3": 7.64, "volume_Å3_per_atom": 13.17, "magnetic_order": "antiferromagnetic", "kind_of_order_is_decided_in_this_method": true, "net_moment_μB_per_formula_unit": 0.0, "formation_energy_with_spin_orbit_eV_per_atom": -0.606, "band_gap_with_spin_orbit_eV": 0.0, "states_at_fermi_level_with_spin_orbit_per_eV_per_atom": 0.63, "dimensions_of_bonding": 3, "is_polar": false, "nearest_neighbours_Å": {"Fe–P": 2.27, "Yb–P": 2.79}, "neighbours": {"Yb": "6 P (2 at 2.79 and 4 at 2.80 Å), 12 Fe at 3.08 to 3.58 Å and 2 Yb at 3.61 Å [YbP₆ trigonal prism]", "Fe1, Fe2 and Fe5": "4 P at 2.32 to 2.40 Å, 5 Fe at 2.53 to 2.85 Å and 3 Yb at 3.08 to 3.23 Å [FeP₄ tetrahedron, angles 99 to 116°]", "Fe3": "4 P (1 at 2.27, 1 at 2.29 and 2 at 2.34 Å), 7 Fe at 2.52 to 2.89 Å and 1 Yb at 3.10 Å [FeP₄ tetrahedron, angles 94 to 117°]", "Fe4": "5 P (1 at 2.41, 2 at 2.55 and 2 at 2.56 Å) and 8 Fe at 2.72 to 2.89 Å", "P1 and P2": "7 Fe at 2.27 to 2.56 Å and 2 Yb at 2.79 to 2.80 Å", "P3": "7 Fe at 2.34 to 2.41 Å and 2 Yb at 2.80 Å"}, "lowest_mixture_of_other_formulas": [{"formula": "YbFe2P2", "space_group": "I4/mmm", "share_of_atoms": 0.556, "formation_energy_eV_per_atom": -0.832, "structure_is_by_analogy": true}, {"formula": "Fe3P", "space_group": "I-4", "share_of_atoms": 0.444, "formation_energy_eV_per_atom": -0.264, "structure_is_from": "the Materials Project"}], "energy_above_that_mixture_meV_per_atom": -20}, "structure": {"cell": {"a": 12.232, "b": 3.607, "c": 10.744}, "sites": [["Yb", "4c", 0.2078, 0.25, 0.0891], ["Fe", "4c", 0.182, 0.25, 0.7914], ["Fe", "4c", 0.1909, 0.25, 0.3821], ["Fe", "4c", 0.4355, 0.25, 0.9634], ["Fe", "4c", 0.4766, 0.25, 0.2209], ["Fe", "4c", 0.4967, 0.25, 0.5923], ["P", "4c", 0.1172, 0.25, 0.5889], ["P", "4c", 0.3769, 0.25, 0.7625], ["P", "4c", 0.38, 0.25, 0.4166]], "relaxed_in": "r²SCAN", "before_relaxation": {"source": "a calculated one from the Materials Project", "space_group": "Pnma", "cell": {"a": 11.823, "b": 3.644, "c": 10.281}, "sites": [["Yb", "4c", 0.2053, 0.25, 0.0813], ["Fe", "4c", 0.1785, 0.25, 0.7828], ["Fe", "4c", 0.2022, 0.25, 0.3751], ["Fe", "4c", 0.4327, 0.25, 0.9636], ["Fe", "4c", 0.4875, 0.25, 0.2076], ["Fe", "4c", 0.4915, 0.25, 0.5936], ["P", "4c", 0.1131, 0.25, 0.5791], ["P", "4c", 0.3735, 0.25, 0.764], ["P", "4c", 0.3964, 0.25, 0.4008]]}}, "notes_on_the_results": {"notes": ["Through its 6 P, Yb shares faces with 2 Yb, edges with 12 Fe, and corners with 18 Fe. Through their 4 P, Fe1, Fe2 and Fe5 each share edges with 3 Yb and 5 Fe, and corners with 2 Yb and 14 Fe (Fe–P–Fe 98 to 140°). Through its 4 P, Fe3 shares edges with 1 Yb and 7 Fe, and corners with 6 Yb and 10 Fe (Fe–P–Fe 98 to 137°). Through its 5 P, Fe4 shares edges with 2 Yb and 10 Fe, and corners with 6 Yb and 10 Fe (Fe–P–Fe 110 to 138°).", "The formation energy is relative to fcc Yb, ferromagnetic bcc Fe and black P (measured enthalpies usually start from red P or else from white P, which lies higher).", "The relaxed crystal is itself among the listed phases, one from the Materials Project, and the Materials Project or the COD lists a sample in its space group."]}, "run_times": {"relaxation_and_ground_state": ["The learned potential PET-OMat, first guess at the structure, which DFT may not use (36 atoms): 11 s on 4 vCPUs (Intel Xeon).", "r²SCAN single point (36 atoms, 24 k-points, spin-polarised): 44 s on 4 vCPUs (AMD EPYC).", "r²SCAN single point, 113 runs: from 22 s to 11 min (both of those: 36 atoms, 108 k-points, spin-polarised, light settings) on 16 vCPUs, summing to 4.2 h.", "r²SCAN relaxation, 11 runs (36 atoms, spin-polarised): from 48 s (90 k-points, 3 steps) to 7.6 min (84 k-points, 11 steps) on 16 vCPUs, summing to 42 min.", "r²SCAN single point, with its SCF unconverged, 2 runs (36 atoms, 108 k-points, spin-polarised, light settings): 28 to 31 min each on 16 vCPUs (Intel Xeon).", "r²SCAN single point, 2 runs (36 atoms, 108 k-points, spin-polarised, light settings): 27 to 30 min each on 32 vCPUs (Intel Xeon).", "r²SCAN single point with band energies (36 atoms, 180 k-points, bands at 164 k-points, spin-polarised): 4.3 min on 16 vCPUs (Intel Xeon).", "r²SCAN single point with density of states (36 atoms, 48 k-points, 384-point k-mesh for the density of states, spin-polarised): 58 s on 16 vCPUs (AMD EPYC).", "r²SCAN+SOC single point with density of states (36 atoms, 48 k-points, 384-point k-mesh for the density of states): 5.0 min on 16 vCPUs (Intel Xeon).", "Together these used 128 vCPU-hours."]}}